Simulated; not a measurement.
{"material": "amorphous SiO₂/largely crystalline HfO₂ with an oxide layer of 75% Ge and 25% Pr", "family": "dipole layers between amorphous silica and largely crystalline hafnia", "design": {"dopant": "Ge", "codopant": "Pr", "share": 25}, "added_cations_1e14_per_cm2": {"Ge": 5.44, "Pr": 1.81}, "method": "Learned potentials made this structure. NEP89 quenched the two films, and PET-MAD relaxed them, and then, with every mass set to 25 u, melted the middle of the stack at 5000 K, held it at 3200 K for 4.5 ps, cooled it to 1400 K in 9 ps and then to 100 K, and relaxed it. r²SCAN in our DFT code at 500 eV (PAW, Γ point, dipole correction) then relaxed it for up to 12 steps, towards 0.12 eV/Å. Atoms tagged 0 stayed where the potentials put them, and those tagged 2 moved as one body. The undoped stacks' and crystalline oxides' values were calculated beforehand in our DFT code, with the same PAW files. A threshold shift is the vacuum step of a blank, which is the same stack with a layer of HfO₂, less this stack's. The learned potential is poor for open 4f shells, so it melted La in place of Pr, and only the DFT relaxation tells the two apart. There Pr is trivalent, with its 4f electrons held in the core, so their levels are left out of the gap.", "check_against_measurements": "This method missed its check: for six elements, differences between mean shifts were 0.32 V off, where 0.25 was allowed and predicting no change gives 0.44. That supports a large change's direction, and not its size. The other quantities are unchecked. No measured shift was compared for Ge. No measured shift was compared for Pr.", "limits": "There is no silicon channel, gate metal or fixed charge, and the layer was put at the interface by hand. The potentials have no explicit long-range electrostatics. PET-MAD's energies favour large dipoles more than r²SCAN's do, so it probably exaggerates differences between layers. The slab's free faces can set its gap. The melt's height is fixed by an assumed volume for each oxide, which the added thickness mostly repeats.", "note": "This is one small glass. Its step scatters from glass to glass by 0.6 to 1.2 V, depending on the layer, so only the mean of many is a prediction. A state's shares are as our DFT code divides it among the atoms, and another division would give other shares.", "caution": "Some of these results are doubtful; see the notes after them.", "zero_of_the_shifts": "The blank only adds HfO₂ to HfO₂, which should shift nothing, yet its vacuum step lies 0.26 ± 0.05 V from that of the stack with no layer, for an unknown cause. So the zero of these shifts is unsure by about that much, and those from the blank were mostly more negative than the measured ones. This layer's mean shift is negative from the blank and positive from the stack with no layer, so the calculation doesn't show which way it moves a threshold.", "threshold_shift_of_all_cells_V": {"mean": -0.194, "standard_error": 0.071, "cells": 126, "mean_from_the_stack_with_no_layer": 0.079}, "r2SCAN": {"vacuum_step_hafnia_less_silica_eV": -1.265, "slab_gap_eV": 3.66, "highest_filled_state_shares": {"O": 0.95, "Si": 0.0, "Hf": 0.05, "Ge": 0.0, "Pr": 0.0}, "lowest_empty_state_shares": {"O": 0.52, "Si": 0.01, "Hf": 0.28, "Ge": 0.17, "Pr": 0.03}, "threshold_shift_V": -0.557, "largest_force_left_eV_per_angstrom": 0.102, "dopants": {"Ge": {"effective_coordination_number": 4.43, "oxygen_bond_angstrom": 1.799, "share_of_its_oxygens_on_Si": 0.26, "share_of_its_oxygens_on_Hf": 0.65}, "Pr": {"effective_coordination_number": 5.16, "oxygen_bond_angstrom": 2.416, "share_of_its_oxygens_on_Si": 0.18, "share_of_its_oxygens_on_Hf": 0.73}}, "Si_O_Si_bridges": 42, "oxygens_on_one_Si": 12, "O_O_bonds": 0}, "structure_from_the_learned_potentials": {"cell_angstrom": [10.5, 10.5, 29.0], "elements": "O O Si O O O O O O Si Si Si Si O O Si O Si O O O Si Si O O Si O O Si O O O O Si O Si Si O O Si O O O O O O O O Si O O O Si O O O O Si Si Si Si O Si Si O O O O O Si O O Hf O O Hf O Hf Hf O O O Hf Hf O O Hf O Hf O Hf O O O Hf O Hf O O O O O Hf O O O O O O O O O O O O O O O O Hf O O Hf Hf O O O Hf O O Hf Hf O O O Hf O O Hf Hf O Hf Hf Hf O Ge Ge O O O Ge O O O Pr Pr Ge O O O O Ge O O O O Ge", "tags": "11001001010010001110111011101010100111100110100101100101011000010011101021212121212121112222221211111221222211121111211111121122221122221221212211111111111111111111111", "positions_angstrom": [[9.326, 2.375, 12.588], [4.398, 8.088, 9.818], [0.344, 5.976, 6.081], [9.718, 9.804, 5.27], [4.478, 2.829, 10.359], [4.152, 6.838, 7.768], [7.251, 0.693, 5.154], [9.576, 4.7, 10.67], [0.529, 8.757, 7.388], [8.27, 9.59, 10.424], [0.458, 9.596, 8.76], [3.5, 6.407, 6.341], [5.215, 6.862, 13.505], [6.832, 5.11, 6.631], [0.654, 3.058, 7.813], [5.507, 4.121, 6.5], [7.057, 10.287, 9.615], [7.768, 7.207, 12.255], [7.883, 5.725, 8.967], [6.113, 8.684, 7.774], [1.833, 2.664, 10.104], [5.408, 3.911, 9.594], [8.016, 4.912, 10.38], [4.323, 5.068, 5.884], [9.162, 7.268, 13.098], [1.952, 10.082, 11.233], [5.671, 5.468, 14.244], [5.189, 3.599, 8.008], [0.616, 2.099, 9.109], [5.562, 2.706, 5.628], [7.965, 8.445, 15.524], [8.28, 10.356, 7.357], [5.852, 2.765, 14.087], [6.818, 10.139, 8.04], [4.544, 0.043, 5.238], [3.17, 2.201, 10.997], [2.889, 2.499, 14.173], [2.345, 9.122, 12.428], [9.562, 9.298, 9.512], [5.759, 1.071, 5.791], [3.595, 9.379, 7.388], [4.427, 6.66, 12.118], [6.938, 3.689, 10.139], [9.48, 6.137, 7.011], [0.689, 0.527, 11.687], [8.721, 3.647, 7.361], [3.735, 7.748, 5.379], [1.609, 9.284, 9.861], [0.486, 8.895, 5.754], [9.814, 2.026, 10.08], [7.445, 5.743, 11.67], [1.92, 6.02, 6.559], [4.563, 8.34, 8.192], [8.633, 0.109, 11.619], [1.916, 9.595, 5.31], [4.97, 5.42, 9.934], [0.292, 7.362, 5.185], [4.026, 6.615, 10.526], [6.411, 4.131, 14.713], [8.717, 0.44, 5.886], [3.476, 9.358, 5.76], [0.119, 4.393, 5.602], [10.071, 3.192, 6.597], [9.75, 1.263, 11.52], [9.642, 1.796, 5.884], [0.574, 0.648, 8.384], [2.483, 6.175, 10.466], [3.198, 0.599, 10.961], [1.531, 1.609, 14.232], [8.234, 5.179, 7.498], [7.796, 8.185, 10.992], [5.866, 0.78, 7.387], [6.62, 5.923, 22.319], [6.075, 3.69, 16.32], [4.871, 7.036, 22.028], [2.355, 8.144, 14.118], [6.619, 4.55, 23.791], [4.561, 6.789, 19.257], [1.373, 3.259, 23.419], [5.164, 8.659, 18.378], [3.122, 4.55, 23.79], [6.248, 0.415, 20.054], [8.372, 8.509, 23.415], [1.497, 1.124, 19.088], [1.374, 9.764, 21.833], [6.903, 0.74, 15.491], [9.792, 6.196, 17.758], [1.511, 1.393, 17.18], [3.12, 5.923, 22.317], [3.121, 9.8, 23.791], [10.121, 0.676, 22.315], [10.121, 4.552, 23.792], [3.122, 2.109, 23.846], [6.622, 7.359, 23.844], [1.535, 7.785, 19.969], [1.373, 4.514, 21.836], [0.873, 0.414, 15.614], [0.374, 5.915, 19.541], [8.178, 1.992, 17.791], [5.958, 6.46, 17.375], [1.197, 3.098, 19.356], [8.37, 4.514, 21.836], [8.372, 3.259, 23.419], [3.512, 8.296, 20.38], [10.121, 2.111, 23.843], [3.12, 7.358, 23.842], [4.871, 1.788, 22.029], [10.121, 7.362, 23.843], [6.71, 2.991, 19.459], [9.78, 10.319, 16.911], [2.402, 9.534, 15.893], [8.37, 9.764, 21.831], [9.498, 1.705, 15.306], [10.107, 0.736, 19.786], [3.192, 0.93, 20.16], [4.28, 7.745, 14.462], [8.371, 7.038, 22.028], [9.874, 6.436, 15.702], [8.344, 7.682, 18.248], [6.26, 4.616, 18.288], [10.205, 8.467, 20.289], [6.223, 5.884, 19.946], [1.322, 5.287, 15.19], [6.621, 0.673, 22.319], [2.675, 7.068, 18.239], [2.9, 5.951, 20.286], [10.12, 9.802, 23.785], [1.372, 8.509, 23.415], [4.871, 9.761, 21.834], [1.373, 1.79, 22.028], [9.405, 9.4, 18.813], [2.11, 4.765, 18.827], [4.872, 4.512, 21.834], [6.622, 2.109, 23.845], [6.622, 9.8, 23.79], [4.872, 8.507, 23.418], [0.242, 9.024, 14.6], [8.371, 1.79, 22.028], [3.121, 0.673, 22.32], [6.805, 8.229, 17.132], [1.371, 7.039, 22.027], [4.424, 9.927, 19.757], [10.12, 5.924, 22.32], [4.872, 3.258, 23.417], [0.328, 8.092, 17.835], [9.32, 3.072, 14.161], [9.416, 7.865, 14.734], [0.896, 4.918, 17.193], [2.008, 7.082, 15.883], [3.004, 2.801, 12.521], [6.639, 1.382, 18.625], [2.153, 9.564, 18.649], [7.498, 10.137, 17.923], [2.765, 3.955, 14.87], [9.151, 3.254, 19.774], [1.052, 4.955, 11.627], [5.517, 1.889, 15.706], [5.262, 1.385, 17.51], [8.397, 4.845, 18.22], [8.031, 4.184, 14.562], [4.157, 4.771, 18.44], [8.354, 0.804, 16.48], [0.144, 4.164, 14.01], [6.587, 7.667, 13.238], [1.594, 6.407, 13.488], [3.902, 1.546, 15.068], [2.021, 8.346, 17.17]]}, "structure_after_r2SCAN": {"cell_angstrom": [10.5, 10.5, 29.0], "elements": "O O Si O O O O O O Si Si Si Si O O Si O Si O O O Si Si O O Si O O Si O O O O Si O Si Si O O Si O O O O O O O O Si O O O Si O O O O Si Si Si Si O Si Si O O O O O Si O O Hf O O Hf O Hf Hf O O O Hf Hf O O Hf O Hf O Hf O O O Hf O Hf O O O O O Hf O O O O O O O O O O O O O O O O Hf O O Hf Hf O O O Hf O O Hf Hf O O O Hf O O Hf Hf O Hf Hf Hf O Ge Ge O O O Ge O O O Pr Pr Ge O O O O Ge O O O O Ge", "tags": "11001001010010001110111011101010100111100110100101100101011000010011101021212121212121112222221211111221222211121111211111121122221122221221212211111111111111111111111", "positions_angstrom": [[9.24, 2.35, 12.552], [4.38, 8.092, 9.814], [0.344, 5.976, 6.081], [9.718, 9.804, 5.27], [4.414, 2.878, 10.364], [4.152, 6.838, 7.768], [7.251, 0.693, 5.154], [9.548, 4.653, 10.67], [0.529, 8.757, 7.388], [8.258, 9.56, 10.408], [0.458, 9.596, 8.76], [3.5, 6.407, 6.341], [5.123, 6.892, 13.471], [6.832, 5.11, 6.631], [0.654, 3.058, 7.813], [5.507, 4.121, 6.5], [7.055, 10.293, 9.612], [7.693, 7.199, 12.22], [7.88, 5.707, 8.97], [6.113, 8.684, 7.774], [1.763, 2.684, 10.124], [5.387, 3.924, 9.592], [7.997, 4.889, 10.382], [4.323, 5.068, 5.884], [9.063, 7.284, 13.09], [1.923, 10.115, 11.227], [5.579, 5.515, 14.232], [5.189, 3.599, 8.008], [0.569, 2.102, 9.106], [5.562, 2.706, 5.628], [7.83, 8.457, 15.498], [8.28, 10.356, 7.357], [5.684, 2.808, 14.053], [6.818, 10.139, 8.04], [4.544, 0.043, 5.238], [3.114, 2.233, 10.999], [2.754, 2.514, 14.161], [2.283, 9.166, 12.438], [9.559, 9.282, 9.503], [5.759, 1.071, 5.791], [3.595, 9.379, 7.388], [4.32, 6.652, 12.1], [6.909, 3.674, 10.143], [9.48, 6.137, 7.011], [0.656, 0.565, 11.641], [8.721, 3.647, 7.361], [3.735, 7.748, 5.379], [1.608, 9.288, 9.864], [0.486, 8.895, 5.754], [9.74, 2.001, 10.039], [7.408, 5.72, 11.663], [1.92, 6.02, 6.559], [4.563, 8.34, 8.192], [8.62, 0.057, 11.62], [1.916, 9.595, 5.31], [4.978, 5.44, 9.926], [0.292, 7.362, 5.185], [3.988, 6.608, 10.49], [6.286, 4.155, 14.679], [8.717, 0.44, 5.886], [3.476, 9.358, 5.76], [0.119, 4.393, 5.602], [10.071, 3.192, 6.597], [9.692, 1.25, 11.486], [9.642, 1.796, 5.884], [0.574, 0.648, 8.384], [2.46, 6.149, 10.375], [3.173, 0.632, 10.969], [1.397, 1.625, 14.188], [8.234, 5.179, 7.498], [7.765, 8.148, 10.937], [5.866, 0.78, 7.387], [6.483, 5.952, 22.262], [5.969, 3.721, 16.287], [4.734, 7.065, 21.971], [2.26, 8.146, 14.096], [6.482, 4.579, 23.734], [4.422, 6.82, 19.216], [1.236, 3.288, 23.362], [5.033, 8.687, 18.347], [2.985, 4.579, 23.733], [6.113, 0.445, 20.013], [8.234, 8.538, 23.358], [1.342, 1.156, 19.058], [1.237, 9.793, 21.775], [6.786, 0.795, 15.446], [9.645, 6.206, 17.746], [1.391, 1.408, 17.151], [2.983, 5.952, 22.26], [2.983, 9.829, 23.734], [9.984, 0.705, 22.258], [9.984, 4.581, 23.735], [2.984, 2.138, 23.789], [6.484, 7.388, 23.787], [1.398, 7.83, 19.932], [1.235, 4.543, 21.778], [0.754, 0.433, 15.588], [0.237, 5.948, 19.509], [8.054, 2.013, 17.768], [5.818, 6.483, 17.354], [0.99, 3.125, 19.3], [8.232, 4.543, 21.779], [8.234, 3.288, 23.362], [3.37, 8.342, 20.344], [9.984, 2.14, 23.786], [2.983, 7.388, 23.784], [4.734, 1.817, 21.972], [9.984, 7.391, 23.786], [6.56, 3.009, 19.43], [9.65, 10.346, 16.866], [2.278, 9.551, 15.864], [8.232, 9.793, 21.774], [9.389, 1.754, 15.286], [9.952, 0.772, 19.758], [3.051, 0.966, 20.101], [4.192, 7.777, 14.437], [8.233, 7.068, 21.97], [9.73, 6.447, 15.686], [8.196, 7.706, 18.215], [6.124, 4.639, 18.266], [10.06, 8.499, 20.242], [6.082, 5.916, 19.915], [1.181, 5.302, 15.17], [6.484, 0.702, 22.261], [2.543, 7.105, 18.204], [2.766, 5.991, 20.243], [9.983, 9.831, 23.728], [1.235, 8.538, 23.358], [4.734, 9.79, 21.777], [1.235, 1.82, 21.971], [9.25, 9.415, 18.769], [1.965, 4.785, 18.811], [4.735, 4.541, 21.776], [6.485, 2.138, 23.788], [6.484, 9.829, 23.733], [4.734, 8.536, 23.36], [0.118, 9.034, 14.586], [8.234, 1.819, 21.97], [2.984, 0.702, 22.262], [6.658, 8.252, 17.096], [1.234, 7.068, 21.969], [4.29, 9.961, 19.707], [9.983, 5.953, 22.262], [4.735, 3.287, 23.36], [0.174, 8.106, 17.785], [9.207, 3.087, 14.104], [9.288, 7.884, 14.722], [0.768, 4.95, 17.171], [1.874, 7.095, 15.849], [2.895, 2.852, 12.511], [6.502, 1.409, 18.578], [1.959, 9.59, 18.61], [7.352, 10.164, 17.872], [2.622, 3.957, 14.878], [8.993, 3.238, 19.744], [1.042, 4.955, 11.612], [5.384, 1.918, 15.662], [5.124, 1.42, 17.464], [8.258, 4.854, 18.211], [7.902, 4.175, 14.492], [4.005, 4.787, 18.414], [8.233, 0.84, 16.438], [0.025, 4.189, 13.96], [6.487, 7.691, 13.162], [1.515, 6.404, 13.46], [3.766, 1.553, 15.045], [1.86, 8.361, 17.134]]}, "notes_on_the_results": {"known_limit": "Where our DFT code holds a lanthanide's 4f shell in the core, it uses pslibrary's PAW files with an added f projector. That projector was set by agreement with VASP, so a repeat in VASP isn't wholly independent. "}, "run_times": ["melt and quench of 2 cells with the learned potential PET-MAD, 64 runs (167 atoms): 2,354 to 7,652 s each on 4 vCPUs (AMD EPYC, Intel Xeon).", "r²SCAN relaxation in our DFT code, 128 runs (167 atoms): 115 to 1,089 s each on 16 vCPUs (AMD EPYC, Intel Xeon).", "HSE06 single point in our DFT code, 4 runs (167 atoms): 449 to 905 s each on 16 vCPUs (AMD EPYC, Intel Xeon)."]}